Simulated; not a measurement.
{"formula": "Mg2Ga4Sn", "space_group": "P-1", "property": "plasma frequency and Fermi velocity", "method": {"name": "r²SCAN", "program": "The DFT code and BoltzTraP2 26.3.1", "known_error": "In our tests on 28 metals, its plasma frequencies missed the measured ones by 13% in the median and were mostly too high, most of all in the magnets Fe and FeSn, at 1.7 and 2.6 times the measured."}, "notes": ["BoltzTraP2 interpolated the bands from 8779 irreducible k-points. The sums over the Fermi surface are at 300 K, without spin–orbit coupling. The plasma frequency is Drude's, unscreened. All electrons are taken to have one mean free path λ, which isn't calculated. Correlations that make electrons heavier are left out.", "The remaining notes are on the crystal's structure and ground state.", "r²SCAN puts grey tin, the reference for Sn, about 0.1 eV per atom too far below white tin, the metal (against the real difference in Mehl et al., arXiv:2010.07168). So a metal's formation energy can be about 0.1 eV too high for each Sn atom, as our fit to measured intermetallics also finds, with a wide scatter. That changes its energy above the hull only where elemental Sn is a competing phase."], "values": {"plasma_frequency_eV": 4.62, "rms_fermi_velocity_1e5_m_per_s": 7.76, "resistivity_times_mean_free_path_1e-16_ohm_m2": 19.5, "lowest_plasma_frequency_eV": 3.55, "highest_plasma_frequency_eV": 5.99, "resistivity_times_mean_free_path_along_best_axis_1e-16_ohm_m2": 13.0, "resistivity_times_mean_free_path_along_worst_axis_1e-16_ohm_m2": 28.9}, "structure": {"cell": {"a": 6.461, "b": 6.524, "c": 7.924, "alpha": 110.38, "beta": 96.07, "gamma": 108.73}, "sites": [["Mg", "1a", 0, 0, 0], ["Mg", "1h", 0.5, 0.5, 0.5], ["Mg", "2i", 0.0051, 0.2491, 0.4711], ["Ga", "2i", 0.1519, 0.3645, 0.8769], ["Ga", "2i", 0.183, 0.5034, 0.2298], ["Ga", "2i", 0.2606, 0.9716, 0.3144], ["Ga", "2i", 0.393, 0.1839, 0.6834], ["Sn", "2i", 0.3728, 0.8136, 0.8193]], "relaxed_in": "r²SCAN", "starting_structure": "a calculated one from the Alexandria database"}, "ground_state": {"method": "r²SCAN", "program": "dft", "energy_above_hull_meV_per_atom": 111, "magnetic_order": "none"}, "notes_on_the_results": {"notes": ["The plasma frequency is 5.99 eV at 5° from [110], 3.95 at 2° from [1−10] and 3.55 at 5° from the normal to the ab plane, with a root mean square of 4.62. On their own k-mesh, these sums have 0.28 states per eV and atom at the Fermi level.", "The resistivity times λ is 13.0 × 10⁻¹⁶ Ω m² at 4° from [110], 23.7 at 4° from [1−10] and 28.9 at 5° from the normal to the ab plane, with a harmonic mean of 19.5.", "The remaining notes are on the crystal's structure and ground state.", "The crystal's relaxation began in space group P1 with 14 atoms in the primitive cell, and ended within 0.03 Å of the higher symmetry of space group P-1."]}, "run_times": {"this_property": ["r²SCAN single point with band energies, 14 runs (14 atoms, 168 k-points): from 59 s (bands at 136 k-points) to 5.2 min (bands at 1,756 k-points) on 16 vCPUs (Intel Xeon), summing to 38 min.", "BoltzTraP2, band interpolation and Boltzmann transport, 4 runs (14 atoms, 6 bands): from 5 s (136 irreducible k-points) to 46 s (3,002 irreducible k-points) on 4 vCPUs (Intel Xeon), summing to 67 s.", "BoltzTraP2, band interpolation and Boltzmann transport (14 atoms, 6 bands, 8,779 irreducible k-points): 1.8 min on 32 vCPUs (AMD EPYC).", "Together these used 11 vCPU-hours."]}}